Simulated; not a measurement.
{"formula": "ThPa3O8", "space_group": "R-3m", "property": "band gap", "method": {"name": "HSE06, without phonons or spin–orbit coupling", "program": "dft", "known_error": "In our tests on four magnetic dioxides of actinides, HSE06 missed the measured gap by 0.3 eV on average."}, "notes": ["The least direct gap is taken within one spin.", "HSE06's band edges were sought on its k-mesh, at points where the ground state's bands lie at or near their edges, and where its own levels pointed to a narrower gap. So a place that symmetry doesn't fix is usually taken from those bands, and is only rough.", "HSE06 with spin–orbit coupling isn't set up here for magnets.", "Spin–orbit coupling, which is left out, splits a partly filled f shell, and may change this gap markedly.", "Coordinates of k are in the reciprocal axes of the conventional cell.", "The remaining notes are on the crystal's structure and ground state.", "Few compounds of Pa have been made, so a missing competing phase is likelier than usual.", "A partly filled 5f shell has several states in r²SCAN, and a calculation can end in one that is up to 0.1 eV per atom above the lowest, with another gap and another ranking of the magnetic orders.", "r²SCAN can give a metal moments that are too large, or that the real one lacks, and can choose the wrong order."], "caution": "Some of these results are doubtful; see the notes after them.", "structure": {"cell": {"a": 3.89, "c": 38.158}, "sites": [["Th", "3a", 0, 0, 0], ["Pa", "3b", 0, 0, 0.5], ["Pa", "6c", 0, 0, 0.2491], ["O", "6c", 0, 0, 0.0643], ["O", "6c", 0, 0, 0.1876], ["O", "6c", 0, 0, 0.3114], ["O", "6c", 0, 0, 0.4379]], "relaxed_in": "r²SCAN", "starting_structure": "a guess, made by putting other elements into another crystal's structure, and relaxing or resizing it with learned potentials"}, "values": {"band_gap_eV": 1.18, "gap_type": "indirect", "valence_top_at": "Γ", "conduction_bottom_at": "near k = (0.32, 0.32, 0)", "least_direct_gap_eV": 1.59, "least_direct_gap_at": "near k = (0.47, 0, 0.64)", "band_gap_with_spin_orbit_eV": null, "sizes_of_the_largest_moments_within_atomic_spheres_μB": {"Pa": 0.8}}, "ground_state": {"method": "r²SCAN", "program": "dft", "energy_above_hull_meV_per_atom": 14, "band_gap_eV": 0.0, "band_gap_with_spin_orbit_eV": 0.0, "magnetic_order": "ferromagnetic", "kind_of_order_is_decided_in_this_method": false}, "notes_on_the_results": {"notes": ["Both edges belong to the majority spin.", "HSE06's state is the lower of two that were found with the d or f orbitals filled differently, by 54 meV per atom.", "The structure was relaxed as a metal's, since r²SCAN leaves it no gap.", "The remaining notes are on the crystal's structure and ground state.", "The ground state's moments on protactinium are the spins alone, without the orbital moments that spin–orbit coupling brings. The real moments on protactinium, and their order, may be quite different, or they may vanish.", "The magnetic order is undecided, since the lowest states are too close to rank with confidence.", "r²SCAN puts the filled 5f levels of protactinium too high and the empty ones too low, which can close a gap, and then makes its magnetic order unreliable. Such salts are usually insulators, so the real crystal may well have a gap.", "Spin–orbit coupling takes the ground state's density of states at the Fermi level from 0.44 to 0.77 per eV per atom. So large a change may come from a sharp peak, and is then unreliable.", "Spin–orbit coupling takes the ground state's largest spin moment from 0.72 to 0.39 μB."]}, "run_times": {"this_property": ["HSE06 single point with band energies, 4 runs (12 atoms, 98 k-points, spin-polarised): from 7.9 min to 22 min (both of those: bands at 8 k-points) on 16 vCPUs, summing to 55 min.", "PBEsol+U single point, 6 runs (12 atoms, 16 k-points, spin-polarised): 10 s to 2.8 min each on 4 vCPUs (Intel Xeon), summing to 9.1 min.", "PBEsol+U search for the lowest filling of the orbitals (12 atoms, 16 k-points, spin-polarised, light settings): 50 s on 4 vCPUs (Intel Xeon).", "Together these used 15 vCPU-hours."]}}